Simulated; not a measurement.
{"formula": "Ge4SeS3", "space_group": "P-1", "property": "a dopant's or impurity's charge states, levels and formation energy", "of": {"defect": "Sc on Ge's site", "site": ["Ge", "2i", 0.3783, 0.2491, 0.8775]}, "series": ["Guests on Ge's site in Ge4SeS3 (P-1)", "Sc on Ge's site in different crystals"], "results": {"r²SCAN+rVV10": {"method": {"name": "r²SCAN+rVV10 supercell at one k-point, searched from several starting structures in PBEsol, corrected for its size, and set against HSE06's band edges, with the energies of the states that are stable or nearly so from a larger supercell of 144 atoms at four k-points", "program": "VASP 6.6.1 for the supercells and the alignment of the band edges, and our DFT code for the host's permittivities, gap in HSE06 and competing phases, with our own scripts for the search, the relaxations and the size correction", "known_error": "As it's run here, 16 levels of single donors were 0.12 eV from measured ones on average, or 39% of their mean depth. It gave no value for 4 more, which may be the harder ones. The tests of the method as it's run here weren't blind: the calculation, and our rules for which values count, were refined after results on those cases had been seen, though nothing was fitted to them. With earlier builds and no larger supercell, a blind test missed our pass mark on 20 donors, whose depths were 0.15 eV from measured ones on average (75% of the mean depth). Formation energies were checked only for 8 interstitial 3d metals in Si, and were 0.43 eV (16%) from measured ones on average, and mostly too low.", "formation_energies": "They are VASP's, all lowered by 0.02 eV, which is our DFT code's difference from it on single points at a charge of +1, each with its own elements. That is because VASP's PAW files here are lighter."}, "values": {"host_band_gap_in_HSE06_eV": 1.62, "stable_charges": [1, 0], "further_charges_may_be_stable": true, "transition_levels": [{"charges": "+1/0", "rests_on": "a hydrogen-like model with r²SCAN's band mass", "above_valence_band_eV": 1.59, "below_conduction_band_eV": 0.03, "kind": "shallow donor"}], "formation_energy_with_fermi_level_at_valence_band_top_eV": {"+1": 0.85, "0": 2.44}, "formation_energy_with_fermi_level_in_mid_gap_eV": 1.66, "growth_for_these_energies": {"favours_the_defect": "most", "chemical_potentials_from_elements_at_0_K_eV": {"Sc": -4.65, "Ge": 0.0}, "in_equilibrium_with": ["the phases into which the crystal would decompose, in its place", "elemental Ge", "solid GeS₂ from the Materials Project", "solid Sc₂S₃ from the Materials Project"]}}, "bader_charges": {"method": "Bader's partition of r²SCAN+rVV10's density in our DFT code, on VASP's structures and spins, in units of e. They are usually much smaller than formal charges.", "by_the_cell's_charge": {"+1": {"guest": 1.84, "atom_that_it_replaces": 0.86, "nearest_neighbours": [{"element": "S", "count": 5, "mean_charge": -0.95, "in_the_perfect_crystal": -0.86}]}}}, "second_code": {"method": "Our DFT code repeated the stable states in r²SCAN+rVV10 as single points on VASP's structures and spins, with its own PAW files and its own energies of the elements. It then searched each for a lower electronic state, with the spin free and the atoms held. The structures, the band edges, any change in a larger supercell and any hydrogen-like estimate are taken from the first calculation, so those aren't checked.", "formation_energy_from_the_elements_in_mid_gap": {"VASP_eV": -2.96, "dft_eV": -2.98, "difference_as_percent": -0.6}, "search_by_charge": {"+1": "It found no state more than 0.05 eV lower."}}}, "HSE06": {"method": {"name": "HSE06 supercell at one k-point, with the atoms relaxed from where r²SCAN+rVV10 left them after a search in PBEsol, and corrected for its size, with r²SCAN+rVV10's changes of energy in a larger supercell of 144 atoms at four k-points", "program": "Our DFT code, after the semilocal runs in VASP 6.6.1, with our own scripts for the search, the relaxations and the size correction", "known_error": "As it's run here, 19 levels of single donors were 0.10 eV from measured ones on average, or 32% of their mean depth. It gave no value for 1 more, which may be the harder ones. The tests of the method as it's run here weren't blind: the calculation, and our rules for which values count, were refined after results on those cases had been seen, though nothing was fitted to them. With an earlier build of VASP, no larger supercell and the atoms held, a blind test missed our pass mark on 20 donors, whose depths were 0.13 eV from measured ones on average (59% of the mean depth)."}, "values": {"host_band_gap_eV": 1.64, "stable_charges": [1, 0], "further_charges_may_be_stable": true, "transition_levels": [{"charges": "+1/0", "above_valence_band_eV": 1.27, "below_conduction_band_eV": 0.37}]}}, "DD-RSH-CAM": {"method": {"name": "DD-RSH-CAM supercell at one k-point, with the atoms relaxed from where r²SCAN+rVV10 left them after a search in PBEsol, and also from where the other hybrid did, and corrected for its size, with r²SCAN+rVV10's changes of energy in a larger supercell of 144 atoms at four k-points", "program": "Our DFT code, after the semilocal runs in VASP 6.6.1, with our own scripts for the search, the relaxations and the size correction", "known_error": "As it's run here, 20 levels of single donors were 0.15 eV from measured ones on average, or 50% of their mean depth, and mostly too deep. The tests of the method as it's run here weren't blind: the calculation, and our rules for which values count, were refined after results on those cases had been seen, though nothing was fitted to them. With an earlier build of VASP, no larger supercell and the atoms held, a blind test missed our pass mark on 17 donors, whose depths were 0.19 eV from measured ones on average (79% of the mean depth)."}, "values": {"host_band_gap_eV": 1.57, "stable_charges": [1, 0], "further_charges_may_be_stable": true, "transition_levels": [{"charges": "+1/0", "above_valence_band_eV": 1.25, "below_conduction_band_eV": 0.32, "doubt": "One of its states may have a widely spread carrier, so it is less sure"}]}}}, "formation_energy_from_the_elements_in_mid_gap": {"about": "The guest comes from its element at 0 K, and any atom that it replaces returns to its own, so no compound limits their chemical potentials. The Fermi level is in the middle of HSE06's gap, and each method has its own lowest charge there. The elements have r²SCAN's structures and magnetic orders in each method, but for weak moments and moves worth under 0.05 eV, and any change that r²SCAN found in a larger supercell is added in each. Unless it's noted otherwise, the r²SCAN and rev-vdW-DF2 values are VASP's, shifted by our DFT code's difference from it on single points in r²SCAN. The HSE06 value comes from the same code and supercells as its levels, with no dispersion forces. The rev-vdW-DF2 value comes from single points in VASP on r²SCAN's structures and spins, at each charge within 0.5 eV of the lowest in r²SCAN. HSE06's and rev-vdW-DF2's formation energies haven't been checked against measurements. HSE06's value rests on elemental Sc, and a hybrid is poorly suited to a metal with partly filled d bands.", "r²SCAN+rVV10": {"program": "VASP, shifted towards our DFT code", "charge": 1, "energy_eV": -2.98}, "HSE06": {"program": "our DFT code", "charge": 1, "energy_eV": -3.01, "by_charge_with_fermi_level_at_valence_band_top_eV": {"+1": -3.83, "0": -2.56}}, "rev-vdW-DF2": {"program": "VASP, shifted towards our DFT code", "charge": 1, "energy_eV": -2.46}, "agreement": {"on_the_sign": "they agree", "spread_eV": 0.55, "spread_as_percent_of_the_mean_size": 20}}, "explaining_quantities": {"about": "These are for the first supercell, and the charges that came out stable, except those whose energy is only an estimate. Each functional relaxes from the last one's structure, and stops once it's predicted to gain under 8 meV more (16 in r²SCAN, after its first step), so distances may be a few hundredths of an Å off its own minimum, or still the last one's. One k-point can split bonds that should be equal, by as much as 6% for a soft centre in a narrow gap, and so a splitting of that size doesn't show a real distortion. A guest's move off its site may be false too. Orbitals are Kohn–Sham ones at the supercell's one k-point, which misses the band edges, and count from that functional's own valence-band top with no correction for the cell's charge, so they aren't transition levels. The nearest atoms needn't all be bonded.", "host_band_edges_on_r²SCAN+rVV10's_structure_with_the_mean_potentials_aligned": {"r²SCAN+rVV10": {"valence_band_top_eV": 0.0, "conduction_band_bottom_eV": 1.24}, "HSE06": {"valence_band_top_eV": -0.19, "conduction_band_bottom_eV": 1.43}}, "host_static_permittivity_in_r²SCAN_principal_values": [16.8, 17.2, 20.9], "r²SCAN+rVV10": {"moments_and_shares": "within VASP's atomic spheres", "nearest_atoms_of_the_replaced_atom_Å": {"S": [2.44, 2.44, 2.45]}, "by_charge": {"+1": {"nearest_atoms_Å": {"S": [2.52, 2.58, 2.59, 2.89, 2.92]}, "guest_off_its_site_Å": 0.37, "largest_move_of_a_host_atom_Å": 0.24, "the_cell's_moment_μB": 0, "highest_filled_orbital": {"eV": -0.25, "percent_on_the_guest": 1}, "lowest_empty_orbital": {"eV": 1.21, "percent_on_the_guest": 30}}}}, "HSE06": {"moments_and_shares": "Hirshfeld's and Voronoi's, in our DFT code", "nearest_atoms_of_the_replaced_atom_Å": {"S": [2.43, 2.44, 2.44]}, "by_charge": {"+1": {"nearest_atoms_Å": {"S": [2.49, 2.56, 2.57, 2.88, 2.91]}, "guest_off_its_site_Å": 0.38, "largest_move_of_a_host_atom_Å": 0.24, "the_cell's_moment_μB": 0, "highest_filled_orbital": {"eV": -0.27, "percent_on_the_guest": 0}, "lowest_empty_orbital": {"eV": 1.63, "percent_on_the_guest": 9}}, "0": {"nearest_atoms_Å": {"S": [2.54, 2.57, 2.67, 2.76], "Ge": [3.01, 3.07]}, "guest_off_its_site_Å": 0.48, "largest_move_of_a_host_atom_Å": 0.26, "the_cell's_moment_μB": 1, "moment_on_the_guest_μB": 0.46, "highest_filled_orbital": {"eV": 1.05, "percent_on_the_guest": 42}, "lowest_empty_orbital": {"eV": 1.69, "percent_on_the_guest": 3}}}}, "DD-RSH-CAM": {"moments_and_shares": "Hirshfeld's and Voronoi's, in our DFT code", "nearest_atoms_of_the_replaced_atom_Å": {"S": [2.44, 2.44, 2.45]}, "by_charge": {"+1": {"nearest_atoms_Å": {"S": [2.5, 2.56, 2.57, 2.87, 2.9]}, "guest_off_its_site_Å": 0.38, "largest_move_of_a_host_atom_Å": 0.25, "the_cell's_moment_μB": 0, "highest_filled_orbital": {"eV": -0.26, "percent_on_the_guest": 0}, "lowest_empty_orbital": {"eV": 1.59, "percent_on_the_guest": 6}}, "0": {"nearest_atoms_Å": {"S": [2.52, 2.54, 2.64, 2.76], "Ge": [3.0, 3.06]}, "guest_off_its_site_Å": 0.47, "largest_move_of_a_host_atom_Å": 0.28, "the_cell's_moment_μB": 1, "moment_on_the_guest_μB": 0.29, "highest_filled_orbital": {"eV": 1.04, "percent_on_the_guest": 26}, "lowest_empty_orbital": {"eV": 1.61, "percent_on_the_guest": 5}}}}}, "structure": {"host": {"relaxed_in": "r²SCAN+rVV10", "relaxed_by": "our DFT code", "cell": {"a": 5.773, "b": 5.773, "c": 11.269, "alpha": 101.96, "beta": 101.63, "gamma": 101.46}, "sites": [["Ge", "2i", 0.1141, 0.2519, 0.1172], ["Ge", "2i", 0.2436, 0.6238, 0.6297], ["Ge", "2i", 0.2426, 0.8629, 0.371], ["Ge", "2i", 0.3783, 0.2491, 0.8775], ["Se", "2i", 0.299, 0.2985, 0.3499], ["S", "2i", 0.1939, 0.2135, 0.657], ["S", "2i", 0.2077, 0.6946, 0.1495], ["S", "2i", 0.2966, 0.8087, 0.8512]], "starting_structure": "an ordered model of a disordered alloy, made by putting other elements into a structure from the Materials Project or the Crystallography Open Database and relaxing it with the learned potential PET-OMat"}, "defect_in_r²SCAN+rVV10": {"supercell_vectors_Å": [[2.353, -11.303, 0.0], [-11.546, -0.059, -0.001], [-3.515, 2.827, -10.665]], "the_16_nearest_atoms_from_the_guest_by_charge_Å": {"+1": [["S", -0.16, 0.14, -2.51], ["S", 0.28, -2.55, -0.27], ["S", 2.56, 0.32, -0.27], ["S", -2.86, 0.12, -0.41], ["S", -0.66, 2.82, -0.38], ["Ge", -1.78, -0.86, 2.53], ["Ge", 0.48, 1.88, 2.59], ["S", 1.58, -1.3, 2.73], ["Ge", -2.05, -3.1, -0.03], ["Ge", 2.64, 2.72, -0.04], ["S", -1.9, 1.54, 2.92], ["Ge", -2.53, -0.22, -2.83], ["Ge", -0.3, 2.54, -2.82], ["Ge", -3.05, 2.53, -0.05], ["Ge", 3.13, -0.1, -2.61], ["Ge", 0.76, -3.06, -2.62]]}}}, "notes": {"on all the methods": ["Charges from +1 to −1 were calculated, in a supercell of 64 atoms whose images lie 11.5 Å apart. There, at one mean-value k-point, away from Γ, VASP relaxed 39 defect structures with PBEsol, and then, with r²SCAN+rVV10, the best at each charge that the defect held. A relaxation stops, often at its first step in the second functional, once it is predicted to gain under 4 meV more in the first or 8 meV in the second (16 after its first step), and that gain is counted. One that runs out of steps may have up to 50 meV left. The size correction (after Kumagai and Oba) uses a static permittivity of 17 to 21 by axis. Of the structures in PBEsol, 4 began from random distortions on the reported site, at a charge of +1. Where PBEsol left other forms near the best there, the lowest few were relaxed in r²SCAN+rVV10 too. That stage found no clearly lower state that is counted. Since the first supercell's size can decide between close structures, one more of them, at a charge of +1, was relaxed in r²SCAN+rVV10 in a larger one too. No clearly lower state came of that. Each of three sites of Ge had its own search through the charges. The numbers here are for the site Ge4, on which the defect costs least in r²SCAN+rVV10, to within 0.05 eV, at a charge of +1. Of the four sites that Ge has, only three were calculated.", "The levels on the other sites are only for information, and are from r²SCAN+rVV10's energies in the first supercell, counted from HSE06's valence-band top. On Ge1 it costs 0.02 eV more in mid-gap, and has (+1/0) shallow, about 0.031 eV from the conduction-band bottom by a hydrogen-like model. On Ge3 it costs 0.14 eV more in mid-gap, and has (+1/0) at 1.46 eV.", "Only the nearest neighbours are listed, so longer bonds may be left out.", "An element's sites are numbered in the order in which the structure lists them.", "Every value leaves out spin–orbit coupling, which in r²SCAN+rVV10 hardly changes the host's gap.", "The host was relaxed with its symmetry kept. On a coarser k-mesh that both codes took, VASP's gap with the supercell's PAW files differs from our DFT code's in HSE06 by +0.005 eV (+0.3%), and in DD-RSH-CAM by +0.045 eV (+2.9%). The conduction-band bottom is set by our DFT code's gap, so depths below it from VASP's cells would change by as much against VASP's own.", "DD-RSH-CAM's share of exact exchange comes from the electronic permittivity in r²SCAN, and wasn't made self-consistent. Fitted to the screening in the random-phase approximation on r²SCAN's bands, its inverse range is 1.26 Å⁻¹.", "The search can still miss a lower structure. In 91 settled defects of a random sample, twelve further random starting structures at each charge that they held lowered the least energy at some Fermi level by over 0.1 eV in 11, in r²SCAN's first supercell. The median of those falls was 0.4 eV (17% of the gap), and the largest 1.9 eV. Counting unstable charges too, 27 of 424 states fell by over 0.1 eV. This record's values include no such further random structures.", "To scale any error here, 0.1 eV is 6.2% of this crystal's gap in HSE06. The tests and other runs of ours that the methods' notes cite mostly used earlier builds of the programs."], "on r²SCAN+rVV10": ["Aligned by the mean electrostatic potential, HSE06's valence-band top lies 0.19 eV below r²SCAN+rVV10's, and its conduction-band bottom 0.19 eV above r²SCAN+rVV10's, whose gap is 1.24 eV with the supercell's settings. Unless it is said below, a deep level stays put while those edges move, so its depth changes by that edge's shift.", "With r²SCAN+rVV10, VASP also relaxed the states that are stable or nearly so in a larger supercell, of 144 atoms whose images lie 15.3 Å apart, and corrected them likewise. That changed their energies by +0.02 eV at +1. In that cell they and the perfect crystal were last relaxed with four k-points in place of one, which by itself changed their energies by up to 0.04 eV. The results include those changes, while the structures are the first cell's. Any other charge takes the change of the nearest one that was repeated. Counting from the valence-band top, the first cell alone gave (+1/0) shallow, about 0.031 eV from the conduction-band bottom by a hydrogen-like model.", "The level (+1/0) is shallow: no deeper state of its electron was found by a search that began in PBEsol, and a hydrogen-like model with a calculated band mass of 0.75 free-electron masses binds it by roughly 0.031 eV.", "At a charge of +1, it has 5 S at 2.52 to 2.92 Å, where Ge had 3 S at 2.44 Å, and lies 0.4 Å off the site.", "These energies put the crystal 27 meV per atom above its competing phases of other formulas, which is within the functional's error, so it is taken as level with them, which narrows the chemical potentials' range or fixes them.", "Where Sc has a partly filled d or f shell, its levels are less sure, since r²SCAN misplaces such a shell. At a charge of −1 the extra electrons spread widely from each of the search's usual starting structures that settled in PBEsol, whose conduction band lies too low. So four distorted starting structures were relaxed again at a k-point where that band lies 0.52 eV higher. The lowest structure that kept those electrons localised gave no such state back at the usual k-point, with its atoms held. A DX centre isn't ruled out.", "The chemical potentials rest on energies at 0 K in r²SCAN+rVV10, by our DFT code, of the elements, the host and any competing phases, each relaxed within its symmetry and searched for lower magnetic states in small cells. Those phases were picked from lists of known and predicted crystals by earlier calculations and learned potentials' estimates, so one may have been missed. Unmeasured cells that seem to be only the host with a little of the guest weren't counted."], "on HSE06": ["Our DFT code then relaxed the perfect cell and two of the defect's structures in HSE06, on the same lattice but without dispersion forces. The perfect cell's atoms moved by up to 0.02 Å, which gained 0.02 eV, and the defect's structures were given the same moves beforehand. The valence-band top and the gap of 1.64 eV are HSE06's by our DFT code for the crystal's own cell, whose atoms were relaxed likewise, but on a k-mesh and with its symmetry kept. That widened the gap by 0.02 eV.", "At each structure's end our DFT code searched for a lower electronic state, with the net spin free. The atoms were held in that search, so it can miss a state that is lower only once they have moved. For the states that count it found none more than 0.03 eV lower.", "With r²SCAN+rVV10, VASP also relaxed the states that are stable or nearly so in a larger supercell, of 144 atoms whose images lie 15.3 Å apart, and corrected them likewise. That changed their energies by +0.02 eV at +1. In that cell they and the perfect crystal were last relaxed with four k-points in place of one, which by itself changed their energies by up to 0.04 eV. HSE06 wasn't run in that cell, and its energies at those charges are given the same changes. Any other charge takes the change of the nearest one that was repeated.", "No negative state was found to be stable in the gap.", "Counting from the valence-band top, the study from r²SCAN+rVV10's energies, in HSE06's gap of 1.62 eV on r²SCAN's structure, has (+1/0) shallow, about 0.031 eV from the conduction-band bottom by a hydrogen-like model.", "At a charge of +1, it has 5 S at 2.49 to 2.91 Å, where Ge had 3 S at 2.43 Å, and lies 0.4 Å off the site. At a charge of 0, with one unpaired electron and 46% of the atoms' spin on one Sc, it has 4 S at 2.54 to 2.76 Å and 2 Ge at 3.01 to 3.07 Å, where Ge had 3 S at 2.43 Å, and lies 0.5 Å off the site.", "The defect's own relaxation in HSE06 gained 0.02 eV at +1 and 0.14 eV at 0.", "Of that relaxation, 0.06 eV is the correction for the cell's size, mostly for the ions' polarisation beyond it. The motion and its forces are only those within the cell. By the forces that set off that motion, the phonons' mean energy is 33 meV. That makes the band 0.18 eV wide at half its height in the cold, and 0.24 eV at 300 K. The two states' parabolas cross 1.7 eV up, which is the classical barrier to capture without light. Any error in HSE06's gap passes into these energies. Stiff modes rule the phonons' mean energy, and far softer ones the atoms' motion, so that Huang–Rhys factor can't be trusted. This hybrid's light, as it's calculated here, wasn't checked against measurement. This capture's relaxation rests on one k-point in the first supercell, and has no usable check on more. ", "Where Sc has a partly filled d or f shell, its levels are less sure, since its starting structures and spins come from semilocal functionals, and a hybrid too can misplace such a shell. At a charge of −1 the extra electrons spread widely from each of the search's usual starting structures that settled in PBEsol, whose conduction band lies too low. So four distorted starting structures were relaxed again at a k-point where that band lies 0.52 eV higher. The lowest structure that kept those electrons localised gave no such state back at the usual k-point, with its atoms held. A DX centre isn't ruled out."], "on DD-RSH-CAM": ["Our DFT code then relaxed the perfect cell and three of the defect's structures in DD-RSH-CAM, on the same lattice but without dispersion forces. The perfect cell's atoms moved by up to 0.01 Å, which gained 0.01 eV, and the defect's structures were given the same moves beforehand. The valence-band top and the gap of 1.57 eV are DD-RSH-CAM's by our DFT code for the crystal's own cell, whose atoms were relaxed likewise, but on a k-mesh and with its symmetry kept. That widened the gap by 0.01 eV. DD-RSH-CAM's share of exact exchange falls from 100% at short range to 9% at long range, which is the inverse of the crystal's electronic permittivity, and is half way between at 0.4 Å.", "A carrier that is widely spread in r²SCAN isn't shown to be localised in the hybrid. Such an electron's level is less sure, and for interstitial 3d metals in Si has come out too shallow.", "At each structure's end our DFT code searched for a lower electronic state, with the net spin free. The atoms were held in that search, so it can miss a state that is lower only once they have moved. For the states that count it found none more than 0.03 eV lower.", "At a charge of 0 the defect was also relaxed from the structure and spin that it has in HSE06, which gave the state that counts, whose gain on relaxing is from there.", "With r²SCAN+rVV10, VASP also relaxed the states that are stable or nearly so in a larger supercell, of 144 atoms whose images lie 15.3 Å apart, and corrected them likewise. That changed their energies by +0.02 eV at +1. In that cell they and the perfect crystal were last relaxed with four k-points in place of one, which by itself changed their energies by up to 0.04 eV. DD-RSH-CAM wasn't run in that cell, and its energies at those charges are given the same changes. Any other charge takes the change of the nearest one that was repeated.", "As the Fermi level rises through the gap, the defect's charge goes from +1 to 0. (+1/0) lies 1.25 eV above the valence-band top and 0.32 eV below the conduction-band bottom. No negative state was found to be stable in the gap.", "Counting from the valence-band top, the study from r²SCAN+rVV10's energies, in HSE06's gap of 1.6 eV, has (+1/0) shallow, about 0.031 eV from the conduction-band bottom by a hydrogen-like model.", "At a charge of +1, it has 5 S at 2.50 to 2.90 Å, where Ge had 3 S at 2.44 Å, and lies 0.4 Å off the site. At a charge of 0, with one unpaired electron, it has 4 S at 2.52 to 2.76 Å and 2 Ge at 3.00 to 3.06 Å, where Ge had 3 S at 2.44 Å, and lies 0.5 Å off the site.", "The defect's own relaxation in DD-RSH-CAM gained 0.02 eV at +1 and 0.02 eV at 0.", "The following capture's numbers are only for information, and aren't settled, since a carrier has a wide orbital, which so small a cell confines. At a charge of 0 the defect can capture a hole from the valence-band top, which frees 1.25 eV. Of that relaxation, 0.06 eV is the correction for the cell's size, mostly for the ions' polarisation beyond it. The motion and its forces are only those within the cell. By the forces that set off that motion, the phonons' mean energy is 31 meV, and so the Huang–Rhys factor is 5.3. That makes the band 0.17 eV wide at half its height in the cold, and 0.23 eV at 300 K. The two states' parabolas cross 1.8 eV up, which is the classical barrier to capture without light. Any error in DD-RSH-CAM's gap passes into these energies.", "Where Sc has a partly filled d or f shell, its levels are less sure, since its starting structures and spins come from semilocal functionals, and a hybrid too can misplace such a shell. At a charge of −1 the extra electrons spread widely from each of the search's usual starting structures that settled in PBEsol, whose conduction band lies too low. So four distorted starting structures were relaxed again at a k-point where that band lies 0.52 eV higher. The lowest structure that kept those electrons localised gave no such state back at the usual k-point, with its atoms held. A DX centre isn't ruled out."]}, "run_times": ["HSE06 single point, with a search for lower states, in our DFT code, 2 runs (64 atoms): 66 to 176 s each on 8 vCPUs (AMD EPYC).", "HSE06 relaxation, with a search for lower states, in our DFT code, 3 runs (64 atoms): 109 to 662 s each on 8 vCPUs (AMD EPYC).", "HSE06 band edges of the host in our DFT code, 2 runs (16 atoms): 18 to 26 s each on 16 vCPUs (AMD EPYC).", "HSE06 relaxation of the host's own cell in our DFT code (16 atoms): 64 s on 8 vCPUs (Intel Xeon).", "DD-RSH-CAM single point, with a search for lower states, in our DFT code, 2 runs (64 atoms): 107 to 337 s each on 8 vCPUs (AMD EPYC).", "DD-RSH-CAM relaxation, with a search for lower states, in our DFT code, 4 runs (64 atoms): 144 to 601 s each on 8 vCPUs (AMD EPYC).", "DD-RSH-CAM band edges of the host in our DFT code, 2 runs (16 atoms): 22 to 32 s each on 16 vCPUs (AMD EPYC).", "DD-RSH-CAM relaxation of the host's own cell in our DFT code (16 atoms): 215 s on 8 vCPUs (Intel Xeon).", "HSE06 single point of a reference in our DFT code, 2 runs (2 atoms): 16 to 18 s each on 8 vCPUs (AMD EPYC).", "r²SCAN+rVV10 single point, with a search for lower states, in our DFT code, 2 runs (64 atoms): 49 to 96 s each on 8 vCPUs (AMD EPYC).", "r²SCAN+rVV10 single point of a reference in our DFT code, 2 runs (2 atoms): 3 to 8 s each on 8 vCPUs (AMD EPYC)."]}